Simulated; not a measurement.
{"formula": "BaTiO3", "space_group": "P4mm", "property": "the elastic constants, and the bulk, shear and Young's moduli", "method": {"name": "small strains, starting from the crystal as relaxed in vdW-DF2", "program": "VASP 6.6.1", "run_in": "vdW-DF2", "as_run": ["VASP strained the relaxed crystal, in vdW-DF2."], "in_general": "The cell is strained slightly along each independent direction, its atoms are relaxed, and the elastic constants are read from the stresses, in the ground state's own method and magnetic order. The moduli are Hill's means for a dense polycrystal at 0 K. They say how a perfect crystal gives at first, and nothing of when it yields or breaks. Our DFT code, VASP or ABINIT gives the forces and stresses, and our own scripts fit the constants to them. Outside our DFT code they also relax the atoms, and they correct VASP's stress for its cutoff."}, "notes": ["VASP strained the relaxed crystal, in vdW-DF2."], "caution": "Some of these results are doubtful; see the notes after them.", "structure": {"cell": {"a": 4.036, "c": 4.356}, "sites": [["Ba", "1a", 0, 0, 0], ["Ti", "1b", 0.5, 0.5, 0.4836], ["O", "1b", 0.5, 0.5, 0.0656], ["O", "2c", 0.5, 0, 0.5388]], "relaxed_in": "vdW-DF2", "starting_structure": "a measured one from the Crystallography Open Database"}, "values": {"bulk_modulus_in_GPa": null, "shear_modulus_in_GPa": null, "Young's_modulus_in_GPa": null}, "notes_on_the_results": {"notes": ["Stiffness: no reliable result. Two cells with opposite strains lie on average 0.79 meV per atom lower than they would if their stress were linear in the strain, so the stresses give no reliable elastic constants. That happens where the atoms are about to shift off their places, and any strain of that kind tips them.", "A linear fit to the stresses all the same gives, in GPa, C₁₁ = 230, C₁₂ = 102, C₁₃ = 73.2, C₃₃ = 67.1, C₄₄ = 44.2, C₆₆ = 110 (atoms relaxed under strains of about 1%, x along a and y in the plane of a and b). Hill's mean of those gives a bulk modulus of 90.2 GPa and a shear modulus of 48.5 GPa. These numbers may be far off, and don't count as results."]}, "run_times": {"this_calculation": ["The learned potential PET-OMat, finite-difference Hessian to precondition DFT's relaxation, 5 runs (5 atoms): 9 to 12 s each on 4 vCPUs, summing to 51 s.", "VASP, vdW-DF2 relaxation in a fixed cell for the elastic constants, 5 runs (5 atoms, 250 k-points): from 42 s (2 steps) to 2.3 min (7 steps) on 16 vCPUs, summing to 7.0 min.", "Together these used 1.9 vCPU-hours."]}}